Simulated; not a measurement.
{"formula": "RhPdBi", "space_group": "P4/nmm", "property": "Bader charges", "method": {"name": "r²SCAN, with Bader's analysis of the density", "program": "our DFT code", "known_error": "In our tests on over 100 crystals, our DFT code's and VASP's mean charges of an element differed by 0.01 e in the median, and by about 0.3 e at most, in perchlorates, where our DFT code's match a calculation with all the electrons."}, "notes": ["A Bader charge is not an oxidation state: in a salt it's usually smaller, and in an alloy it also counts how the atoms share the space.", "Our own script averages the atoms' charges, and gives any maximum of the density on a bond between two like atoms of a non-metal or metalloid to those atoms.", "Electrons between the atoms, as in an electride, count as an atom's unless the density has a maximum there.", "The values leave out spin–orbit coupling."], "values": {"mean_charges_e": {"Rh": -0.28, "Pd": -0.24, "Bi": 0.52}, "mean_basin_volumes_Å3": {"Rh": 16.2, "Pd": 19.1, "Bi": 21.1}}, "structure": {"origin_choice": 2, "cell": {"a": 4.146, "c": 6.564}, "sites": [["Rh", "2a", 0.75, 0.25, 0], ["Pd", "2c", 0.25, 0.25, 0.3106], ["Bi", "2c", 0.25, 0.25, 0.7301]], "relaxed_in": "r²SCAN", "starting_structure": "a calculated one from the Alexandria database"}, "ground_state": {"method": "r²SCAN", "program": "our DFT code", "energy_above_hull_meV_per_atom": 24, "magnetic_order": "none"}, "run_times": {"this_property": ["Our DFT code, r²SCAN single point with Bader charges (6 atoms, 720 k-points): 14 s on 4 vCPUs (AMD EPYC)."]}}